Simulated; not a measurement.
{"formula": "CoO", "space_group": "R-3m", "property": "sound speeds, the Debye temperature, and rough estimates of the thermal conductivity", "method": {"name": "Christoffel's equation for sound, starting from the crystal as relaxed in optB86b-vdW", "program": "VASP 6.6.1", "run_in": "optB86b-vdW", "by_quantity": ["Debye temperature, longitudinal speed of sound, transverse speed of sound: optB86b-vdW, from the elastic constants"], "in_general": "The elastic constants, from strained cells in the ground state's own method, give the speeds and the Debye temperature. Cahill's model gives the conductivity of a glass, and Slack's formula a rough one for the crystal, with no scattering calculated and the anharmonicity guessed from Poisson's ratio. In our test on 51 measured crystals, with r²SCAN's elastic constants, Slack's was typically off by a factor of 2.6, either way. The ground state's own program gives the stresses. Our own scripts fit the elastic constants to them, and apply the published formulas.", "caveats": ["The ground state's runs didn't search the filling of the open d or f shell, so a state of lower energy, perhaps with a gap, may have been missed."]}, "structure": {"cell": {"a": 2.789, "c": 8.003}, "sites": [["Co", "3a", 0, 0, 0], ["O", "3b", 0, 0, 0.5]], "relaxed_in": "optB86b-vdW", "starting_structure": "a measured one from the Crystallography Open Database"}, "values": {"longitudinal_sound_speed_of_a_polycrystal_in_km/s": 6.75, "shear_sound_speed_of_a_polycrystal_in_km/s": 3.45, "Debye_mean_of_the_sound_speeds_in_km/s": 3.82, "highest_sound_speed_in_any_direction_in_km/s": 7.63, "lowest_sound_speed_in_any_direction_in_km/s": 2.95, "acoustic_impedance_of_a_polycrystal_in_MRayl": 46.7, "Debye_temperature_from_the_elastic_constants_in_K": 547, "least_lattice_thermal_conductivity_at_300_K_by_Cahill's_model_in_W/(m_K)": 1.39, "lattice_thermal_conductivity_at_300_K_by_Slack's_formula_in_W/(m_K)": null}, "notes_on_the_results": {"notes": ["Sound, from the elastic constants by VASP's optB86b-vdW: in a polycrystal 6.75 km/s lengthwise and 3.45 in shear, from a bulk modulus of 206 GPa, a shear modulus of 82.4 GPa and a density of 6.92 g/cm³. Its acoustic impedance is 46.7 MRayl.", "The three waves' speeds in km/s are 6.30, 4.18 and 2.95 along a; 7.62, 3.85 and 3.85 along c. Over all directions they range from 2.95 to 7.63.", "Debye temperature: 547 K, from a mean speed of 3.82 km/s, which is over the single crystal's directions and weights the slowest waves most.", "Cahill's model gives 1.39 W/(m K) at 300 K for the conductivity that its lattice would have as a glass, which is roughly the least that it could have.", "In optB86b-vdW it is a metal, whose electrons carry and scatter heat, so Slack's estimate is left out."]}, "run_times": {"this_calculation": ["The learned potential PET-OMat, finite-difference Hessian to precondition DFT's relaxation, 5 runs (4 atoms): 1 s each on 4 vCPUs, summing to 5 s.", "VASP, optB86b-vdW relaxation in a fixed cell for the elastic constants, 5 runs (4 atoms, 26×26×26 k-mesh, spin-polarised, 1 step): 8.1 min to 1.9 h each on 16 vCPUs (AMD EPYC), summing to 5.7 h.", "Together these used 91 vCPU-hours."]}}